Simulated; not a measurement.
{"formula": "CsRbNaAs", "space_group": "P-3m1", "property": "effective masses", "method": {"name": "r²SCAN+rVV10 without spin–orbit coupling or phonons, as the bare bands' conductivity masses, averaged over each edge's carriers at 300 K", "program": "The DFT code and BoltzTraP2 26.3.1", "known_error": "We have no test on bands as narrow as its holes', whose masses depend strongly on the functional, and whose real carriers often hop as small polarons, while in our tests the electrons' masses of 12 semiconductors were 8% off HSE06's."}, "notes": ["A carrier's mass is the harmonic mean over directions.", "The distance to the next band is the least at one k-point, among the states within 0.1 eV of the edge.", "Spin–orbit coupling splits a degenerate valence top, and can make the holes' density-of-states mass lighter."], "caution": "The crystal's structure or ground state is in some doubt; see the notes after the results.", "structure": {"cell": {"a": 5.411, "c": 11.697}, "sites": [["Cs", "2d", "1/3", "2/3", 0.0947], ["Rb", "2d", "1/3", "2/3", 0.4177], ["Na", "2c", 0, 0, 0.2663], ["As", "2d", "1/3", "2/3", 0.7367]], "relaxed_in": "r²SCAN+rVV10", "starting_structure": "a calculated one from the Open Quantum Materials Database"}, "values": {"electron_mass_mₑ": 0.18, "electron_masses_by_direction_mₑ": {"in the ab plane": 0.17, "along c": 0.23}, "electron_density_of_states_mass_mₑ": 0.18, "effective_density_of_conduction_states_at_300_K_per_cm3": 1.9e+18, "conduction_bottom_at": "Γ", "distance_to_the_next_conduction_band_eV": 1.78, "hole_mass_mₑ": 3.9, "hole_masses_by_direction_mₑ": {"in the ab plane": 3.9, "along c": 4.0}, "hole_density_of_states_mass_mₑ": 12, "effective_density_of_valence_states_at_300_K_per_cm3": 1e+21, "valence_top_at": "Γ", "distance_to_the_next_valence_band_eV": 0.0}, "ground_state": {"method": "r²SCAN+rVV10", "program": "dft", "energy_above_hull_meV_per_atom": 0, "magnetic_order": "none"}, "notes_on_the_results": {"notes": ["Two bands meet at the valence top, to within 5 meV.", "The remaining notes are on the crystal's structure and ground state.", "The crystal's strongest bonds, judged by their lengths, formed layers before its relaxation, and now form a three-dimensional network.", "At its size, the gap in r²SCAN+rVV10 is typically 20 to 40% too narrow, by our tests, and can be under half the real one."]}, "run_times": {"this_property": ["r²SCAN+rVV10 single point with band energies (8 atoms, 108 k-points, bands at 31 k-points): 19 s on 4 vCPUs (Intel Xeon).", "r²SCAN+rVV10 single point with band energies, 5 runs (8 atoms, 108 k-points): from 4 s (bands at 53 k-points) to 10 s (bands at 320 k-points) on 16 vCPUs, summing to 41 s.", "BoltzTraP2, band interpolation and Boltzmann transport (8 atoms, 6 bands, 514 irreducible k-points): 23 s on 4 vCPUs (AMD EPYC).", "Together these used 14 vCPU-minutes."]}}